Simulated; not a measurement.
{"formula": "MgZrPt2Sb2", "space_group": "I-42d", "property": "spin–orbit splittings at the band edges", "method": {"name": "r²SCAN with spin–orbit coupling", "program": "dft", "known_error": "In our tests on 11 semiconductors with no atom heavier than tellurium, r²SCAN's split-off energies were typically 5% under the measured ones (in Carrier and Wei, arXiv:cond-mat/0403409), while its gaps are usually too narrow, and its spin splittings have had only one test against measurement (Sakano et al., arXiv:1205.3005)."}, "notes": ["The bands, and so the gap, were made self-consistent with spin–orbit coupling, with no atom moved.", "Coordinates of k are in the reciprocal axes of the conventional cell.", "The remaining notes are on the crystal's structure and ground state.", "The ground state's two gaps alone don't show whether spin–orbit coupling has inverted the bands.", "With spin–orbit coupling a gap in r²SCAN is usually too narrow, unless the bands are inverted, so it needn't be nearer the real one than the gap without."], "caution": "Some of these results are doubtful; see the notes after them.", "values": {"r²SCAN_gap_without_the_coupling_eV": 0.35, "r²SCAN_gap_with_the_coupling_eV": 0.22, "valence_top_at": "near k = (0.01, 0, 0)", "conduction_bottom_at": "Γ", "valence_spin_splitting_meV": 8, "valence_spin_splitting_coefficient_α_eV_Å": 0.38, "conduction_spin_splitting_meV": 0, "conduction_spin_splitting_coefficient_α_eV_Å": 0.09}, "structure": {"cell": {"a": 6.346, "c": 12.727}, "sites": [["Mg", "4a", 0, 0, 0], ["Zr", "4b", 0, 0, 0.5], ["Pt", "8d", 0.2608, 0.25, 0.125], ["Sb", "8c", 0, 0, 0.245]], "relaxed_in": "r²SCAN", "starting_structure": "a calculated one from the Open Quantum Materials Database"}, "ground_state": {"method": "r²SCAN", "program": "dft", "energy_above_hull_meV_per_atom": 0, "magnetic_order": "none"}, "notes_on_the_results": {"notes": ["In so narrow a gap the coupling may have inverted the bands, which this calculation doesn't check.", "r²SCAN's gap with the coupling, 0.22 eV, is well under HSE06's with spin–orbit coupling, 0.44, which can make the spin splittings many times too large.", "Without the coupling, the valence edge at Γ has three levels within 228 meV. With it, the second pair of levels there lies 183 meV lower than the first, and the third 764 meV lower. The closest fit to one threefold level has a split-off energy of 649 meV. That doesn't count as a value, since the coupling may have carried them past the other edge.", "Without the coupling, the conduction edge isn't a threefold level that lies clear of the other bands, so it gets no split-off energy.", "Spins at the valence edge: the band's two branches lie 7.9 meV apart. The edge lies 0.010 Å⁻¹ from Γ, where time reversal makes them meet, and 2.1 meV higher than the band there. Near Γ they part by 2αk, with a linear coefficient α of 0.38 eV Å across [0 0 1] and next to nothing along it. The spins turn the opposite way to k as k goes round the point, in Dresselhaus's pattern. Their component along any one axis makes up at most 50% of their squared length, with each direction of k weighted by its splitting squared. Rashba's pattern makes up 0% of the spins' squared length, with the same weights.", "Spins at the conduction edge: the band's two branches lie within 1 meV of each other. Near Γ they part by 2αk, with a linear coefficient α of 0.09 eV Å across [0 0 1] and next to nothing along it. The spins turn the opposite way to k as k goes round the point, in Dresselhaus's pattern. Their component along any one axis makes up at most 50% of their squared length, with each direction of k weighted by its splitting squared. Rashba's pattern makes up 0% of the spins' squared length, with the same weights.", "The remaining notes are on the crystal's structure and ground state.", "Without spin–orbit coupling, a narrow gap in r²SCAN of a compound of Sb, Te, Hg or Tl can be too wide as well as too narrow."]}, "run_times": {"this_property": ["r²SCAN+SOC single point with band energies (12 atoms, 75 k-points, with a search for the band edges over many further k-points): 51 s on 16 vCPUs (AMD EPYC)."]}}